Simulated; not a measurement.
{"formula": "SrY2Si3O10", "space_group": "P-1", "property": "vacancy", "of": {"defect": "O vacancy", "site": ["O", "2i", 0.2397, 0.8859, 0.4883], "charge": 0}, "method": {"name": "r²SCAN supercell, relaxed in a fixed cell", "program": "dft", "known_error": "In 25 pure metals the vacancy's energy was 0.3 eV from the measured one on average and up to 1.1 eV off, and O's in twelve oxides 0.8 eV and up to 1.9; no alloy or metallic compound was checked, and of magnetic compounds only two oxides, whose O vacancies were 0.3 and 0.9 eV too high."}, "notes": ["It is in a supercell of 128 atoms that repeats every 11.7 Å.", "In the compound the chemical potential of O is at most its element's, and wherever it is lower, the vacancy costs less by as much.", "Only the neutral defect was calculated, though in a crystal with a gap a charged one may cost less.", "An element's sites are numbered in the order in which the structure lists them.", "The remaining notes are on the crystal's structure and ground state.", "The gap in r²SCAN is typically 20 to 30% too narrow, by our tests."], "values": {"formation_energy_with_its_atom_put_in_its_element_eV": 5.8, "the_same_with_no_atom_moved_eV": 6.56, "element_as": "O₂ molecules", "change_of_net_moment_muB": 0.0}, "structure": {"cell": {"a": 6.763, "b": 6.901, "c": 9.281, "alpha": 72.31, "beta": 86.39, "gamma": 88.05}, "sites": [["Sr", "2i", 0.0977, 0.4057, 0.3179], ["Y", "2i", 0.3406, 0.237, 0.6903], ["Y", "2i", 0.3609, 0.7458, 0.9927], ["Si", "2i", 0.1651, 0.8583, 0.3319], ["Si", "2i", 0.1726, 0.2272, 0.0412], ["Si", "2i", 0.3791, 0.755, 0.6273], ["O", "2i", 0.0303, 0.2781, 0.618], ["O", "2i", 0.0329, 0.7088, 0.0371], ["O", "2i", 0.1153, 0.0855, 0.2195], ["O", "2i", 0.2397, 0.8859, 0.4883], ["O", "2i", 0.2698, 0.5445, 0.7169], ["O", "2i", 0.3184, 0.3994, 0.0656], ["O", "2i", 0.3226, 0.1029, 0.9546], ["O", "2i", 0.3308, 0.7427, 0.2506], ["O", "2i", 0.3862, 0.8945, 0.7404], ["O", "2i", 0.4116, 0.2929, 0.4482]], "relaxed_in": "r²SCAN", "starting_structure": "a measured one from the Crystallography Open Database"}, "ground_state": {"method": "r²SCAN", "program": "dft", "energy_above_hull_meV_per_atom": 0, "magnetic_order": "none"}, "notes_on_the_results": {"notes": ["Of the sites that DFT relaxed, the cheapest is O4.", "Relaxing moves the nearest atoms: 2 Si by 0.25 Å inwards on average. The distances that shorten by 0.4 Å or more, to under 3.6 Å, are 1 Si–Si from 3.06 to 2.50 Å and 2 O–Si from 3.71 to 3.30 Å.", "The crystal's gap in r²SCAN is 5.75 eV, and the vacancy leaves 2.0 electrons in it, about 0.8 eV above the valence band.", "A learned potential (PET-OMat) gave DFT its first guesses, and found no other low minimum by pushing the atoms around this vacancy. From the undistorted crystal, DFT reached the same energy. Also relaxed: O3, 0.13 eV higher (its largest move is O's 0.51 Å, its shortest new contact is Si–Si at 2.49 Å and its highest filled level lies about 0.7 eV above the valence band); O2, 0.16 eV higher (its largest move is Si's 0.17 Å and its highest filled level lies about 2.1 eV above the valence band); O5, 0.33 eV higher (its largest move is Si's 0.25 Å and its highest filled level lies about 2.2 eV above the valence band); O10, 0.34 eV higher; O1, 0.34 eV higher; O7, 0.55 eV higher; O8, 0.61 eV higher; O6, 0.65 eV higher; O9, 0.67 eV higher."]}, "run_times": {"this_property": ["The learned potential PET-OMat, relaxations of a supercell with a vacancy (127 atoms, 10 defect positions): 4.1 min on 16 vCPUs (AMD EPYC).", "r²SCAN relaxation in a fixed cell, 13 runs (4 k-points): from 25 s (127 atoms, 7 steps) to 98 s (127 atoms, 8 steps) on 16 vCPUs, summing to 13 min.", "r²SCAN single point, 37 runs: from 12 s (32 atoms, 48 k-points) to 2.2 min (127 atoms, 4 k-points, spin-polarised) on 16 vCPUs, summing to 33 min.", "r²SCAN single point (32 atoms, 16 k-points): 20 s on 4 vCPUs (Intel Xeon).", "Together these used 13 vCPU-hours.", "Its runs, timed or not, include those on the perfect crystal, but not any shared ones behind its element's energy."]}}